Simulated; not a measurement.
{"material": "amorphous SiO₂/largely crystalline HfO₂ with an oxide layer of 50% Nd and 50% W", "family": "dipole layers between amorphous silica and largely crystalline hafnia", "design": {"dopant": "W", "codopant": "Nd", "share": 50}, "added_cations_1e14_per_cm2": {"Nd": 3.63, "W": 3.63}, "method": "Learned potentials made this structure. NEP89 quenched the two films, and PET-MAD relaxed them, and then, with every mass set to 25 u, melted the middle of the stack at 5000 K, held it at 3200 K for 4.5 ps, cooled it to 1400 K in 9 ps and then to 100 K, and relaxed it. r²SCAN in our DFT code at 500 eV (PAW, Γ point, dipole correction) then relaxed it for up to 12 steps, towards 0.12 eV/Å. Atoms tagged 0 stayed where the potentials put them, and those tagged 2 moved as one body. The undoped stacks' and crystalline oxides' values were calculated beforehand in our DFT code, with the same PAW files. A threshold shift is the vacuum step of a blank, which is the same stack with a layer of HfO₂, less this stack's. The learned potential is poor for open 4f shells, so it melted La in place of Nd, and only the DFT relaxation tells the two apart. There Nd is trivalent, with its 4f electrons held in the core, so their levels are left out of the gap.", "check_against_measurements": "This method missed its check: for six elements, differences between mean shifts were 0.32 V off, where 0.25 was allowed and predicting no change gives 0.44. That supports a large change's direction, and not its size. The other quantities are unchecked. No measured shift was compared for Nd. No measured shift was compared for W.", "limits": "There is no silicon channel, gate metal or fixed charge, and the layer was put at the interface by hand. The potentials have no explicit long-range electrostatics. PET-MAD's energies favour large dipoles more than r²SCAN's do, so it probably exaggerates differences between layers. The slab's free faces can set its gap. The melt's height is fixed by an assumed volume for each oxide, which the added thickness mostly repeats.", "note": "This is one small glass. Its step scatters from glass to glass by 0.6 to 1.2 V, depending on the layer, so only the mean of many is a prediction. A state's shares are as our DFT code divides it among the atoms, and another division would give other shares.", "caution": "Some of these results are doubtful; see the notes after them.", "zero_of_the_shifts": "The blank only adds HfO₂ to HfO₂, which should shift nothing, yet its vacuum step lies 0.26 ± 0.05 V from that of the stack with no layer, for an unknown cause. So the zero of these shifts is unsure by about that much, and those from the blank were mostly more negative than the measured ones.", "threshold_shift_of_all_cells_V": {"mean": -0.322, "standard_error": 0.081, "cells": 128, "mean_from_the_stack_with_no_layer": -0.058}, "r2SCAN": {"vacuum_step_hafnia_less_silica_eV": -1.08, "slab_gap_eV": 3.242, "highest_filled_state_shares": {"O": 0.96, "Si": 0.0, "Hf": 0.04, "W": 0.0, "Nd": 0.0}, "lowest_empty_state_shares": {"O": 0.41, "Si": 0.0, "Hf": 0.04, "W": 0.55, "Nd": 0.01}, "threshold_shift_V": -0.622, "largest_force_left_eV_per_angstrom": 0.117, "dopants": {"Nd": {"effective_coordination_number": 5.27, "oxygen_bond_angstrom": 2.336, "share_of_its_oxygens_on_Si": 0.45, "share_of_its_oxygens_on_Hf": 0.45}, "W": {"effective_coordination_number": 4.49, "oxygen_bond_angstrom": 1.84, "share_of_its_oxygens_on_Si": 0.17, "share_of_its_oxygens_on_Hf": 0.61}}, "Si_O_Si_bridges": 41, "oxygens_on_one_Si": 14, "O_O_bonds": 0}, "structure_from_the_learned_potentials": {"cell_angstrom": [10.5, 10.5, 30.0], "elements": "O O O O O Si Si Si Si O Si Si O O O O O O O O Si Si O O Si Si O O O O Si O O Si Si O O Si O O Si Si Si Si O Si O O O O O O Si Si O O O Si O O O O O Si O O O O O Si O O Hf O Hf Hf Hf Hf O O O O O O O O O O O Hf O O O O O O O O O O O O O O Hf Hf Hf O O O O O Hf Hf Hf O O O O O Hf Hf Hf Hf Hf Hf O Hf O Hf Hf O O O O O Hf Hf O O Hf O O O O O O O W O W Nd O O O O O Nd W O O O O Nd W Nd O O O O", "tags": "01101001111001001110010101100011110000111111101110000111000000000011100122111121112121122122212112121221121221212121121212212222112211112122211211111111111111111111111111", "positions_angstrom": [[1.5, 6.109, 8.599], [2.793, 2.009, 12.255], [7.968, 7.175, 13.201], [9.453, 1.032, 5.272], [1.267, 4.589, 13.342], [4.208, 8.184, 6.277], [9.647, 2.476, 6.067], [9.924, 9.39, 10.493], [2.179, 5.856, 13.766], [3.848, 9.565, 10.828], [7.896, 5.081, 9.413], [3.072, 6.487, 8.466], [7.533, 4.379, 7.968], [8.563, 8.738, 11.103], [8.498, 3.562, 5.654], [2.8, 2.696, 7.591], [2.096, 1.654, 9.816], [0.371, 2.9, 11.635], [7.778, 9.288, 15.116], [9.347, 2.106, 7.63], [7.524, 4.675, 6.382], [10.446, 3.843, 12.889], [7.769, 8.031, 7.711], [7.526, 3.961, 10.562], [6.704, 9.218, 7.741], [0.04, 6.74, 8.919], [6.941, 5.34, 18.76], [3.265, 4.152, 5.507], [8.193, 6.123, 5.998], [9.105, 8.671, 5.471], [1.945, 2.696, 11.098], [6.723, 5.012, 12.955], [9.425, 0.249, 9.702], [6.663, 0.922, 12.53], [9.963, 10.041, 5.784], [0.976, 9.902, 5.264], [5.645, 8.907, 6.556], [2.952, 1.328, 8.456], [8.147, 0.451, 12.771], [2.454, 4.187, 10.677], [6.772, 0.061, 15.261], [3.558, 5.285, 11.112], [8.09, 5.628, 13.605], [6.405, 3.962, 11.753], [9.474, 5.604, 9.436], [2.338, 2.895, 6.035], [5.853, 0.337, 13.915], [3.675, 6.472, 9.992], [0.438, 9.816, 11.702], [3.351, 7.867, 7.63], [0.69, 3.065, 5.902], [9.98, 10.101, 7.406], [4.397, 5.188, 6.145], [4.974, 10.291, 9.966], [5.902, 9.157, 9.184], [4.972, 4.506, 11.218], [5.934, 4.643, 5.942], [2.359, 10.478, 5.879], [3.961, 5.355, 7.714], [3.424, 9.337, 5.457], [2.252, 0.192, 7.511], [2.692, 1.472, 5.285], [4.458, 0.77, 8.72], [8.807, 7.499, 6.604], [10.143, 7.243, 7.467], [4.354, 6.725, 5.53], [0.168, 8.104, 9.786], [6.961, 6.334, 9.779], [9.269, 4.916, 12.699], [9.003, 0.622, 8.187], [7.481, 0.161, 7.758], [3.178, 6.099, 12.478], [3.972, 4.998, 24.307], [5.122, 3.247, 24.732], [7.976, 8.528, 20.676], [8.646, 5.219, 17.144], [2.317, 5.11, 16.836], [2.849, 1.566, 20.618], [10.372, 3.256, 24.736], [9.272, 10.082, 20.595], [1.661, 9.983, 17.001], [1.516, 3.24, 21.061], [2.68, 3.254, 24.683], [1.672, 1.477, 18.879], [5.443, 4.998, 22.918], [8.969, 3.163, 17.096], [9.282, 6.873, 20.642], [5.442, 8.5, 22.915], [10.369, 10.255, 24.731], [8.258, 8.676, 17.068], [7.927, 10.254, 24.681], [7.969, 8.503, 22.724], [5.443, 1.501, 22.913], [7.217, 8.885, 18.853], [2.677, 10.251, 24.678], [1.551, 10.381, 21.019], [6.794, 1.354, 18.991], [2.721, 1.506, 22.723], [9.506, 4.701, 19.274], [2.72, 8.505, 22.719], [3.01, 5.328, 15.026], [5.119, 10.25, 24.728], [5.117, 6.748, 24.73], [8.281, 5.376, 15.198], [7.916, 5.158, 20.58], [1.308, 10.256, 23.205], [5.64, 10.351, 18.671], [7.97, 5.002, 22.726], [10.368, 6.752, 24.732], [4.12, 0.07, 20.042], [7.925, 6.756, 24.681], [4.738, 8.242, 18.512], [6.561, 3.25, 23.206], [7.965, 1.401, 20.537], [1.311, 3.256, 23.207], [6.743, 10.202, 21.1], [6.779, 6.797, 21.087], [7.972, 1.506, 22.725], [1.734, 4.94, 18.965], [7.929, 3.254, 24.683], [2.956, 4.764, 20.638], [3.97, 8.499, 24.304], [9.22, 8.503, 24.309], [0.278, 6.56, 19.375], [6.557, 6.75, 23.207], [9.223, 5.002, 24.31], [2.676, 6.755, 24.674], [3.975, 1.5, 24.307], [0.892, 8.456, 19.198], [0.268, 3.204, 18.493], [6.558, 10.251, 23.206], [0.192, 8.505, 22.919], [4.044, 3.151, 20.42], [9.705, 1.887, 19.567], [4.069, 0.814, 17.504], [9.28, 7.027, 17.832], [9.224, 1.505, 24.31], [0.205, 10.407, 19.239], [0.193, 1.509, 22.92], [2.721, 5.0, 22.721], [1.306, 6.754, 23.203], [2.089, 7.201, 17.009], [7.27, 3.292, 21.034], [0.191, 5.004, 22.917], [1.6, 6.56, 21.003], [6.193, 10.138, 16.696], [1.26, 7.099, 14.244], [9.382, 10.127, 17.743], [1.48, 8.463, 15.886], [0.275, 4.921, 16.944], [5.438, 6.544, 18.297], [2.593, 10.351, 12.608], [4.362, 6.127, 19.912], [6.021, 0.31, 11.132], [2.699, 1.207, 15.097], [4.343, 5.574, 17.335], [10.189, 0.468, 14.885], [9.39, 9.067, 13.437], [9.495, 1.904, 15.598], [7.709, 1.426, 15.491], [6.347, 2.503, 12.417], [6.682, 7.07, 17.021], [2.608, 9.148, 14.695], [6.549, 7.759, 11.303], [2.521, 1.302, 16.809], [3.062, 8.458, 20.362], [9.875, 3.018, 14.23], [10.19, 8.44, 15.761], [2.607, 3.148, 17.093], [0.473, 1.914, 16.791]]}, "structure_after_r2SCAN": {"cell_angstrom": [10.5, 10.5, 30.0], "elements": "O O O O O Si Si Si Si O Si Si O O O O O O O O Si Si O O Si Si O O O O Si O O Si Si O O Si O O Si Si Si Si O Si O O O O O O Si Si O O O Si O O O O O Si O O O O O Si O O Hf O Hf Hf Hf Hf O O O O O O O O O O O Hf O O O O O O O O O O O O O O Hf Hf Hf O O O O O Hf Hf Hf O O O O O Hf Hf Hf Hf Hf Hf O Hf O Hf Hf O O O O O Hf Hf O O Hf O O O O O O O W O W Nd O O O O O Nd W O O O O Nd W Nd O O O O", "tags": "01101001111001001110010101100011110000111111101110000111000000000011100122111121112121122122212112121221121221212121121212212222112211112122211211111111111111111111111111", "positions_angstrom": [[1.5, 6.109, 8.599], [2.614, 2.104, 12.257], [7.936, 7.23, 13.129], [9.453, 1.032, 5.272], [1.209, 4.572, 13.152], [4.208, 8.184, 6.277], [9.647, 2.476, 6.067], [9.96, 9.398, 10.455], [2.202, 5.742, 13.629], [3.913, 9.598, 10.881], [7.909, 5.07, 9.412], [3.072, 6.487, 8.466], [7.533, 4.379, 7.968], [8.606, 8.732, 11.052], [8.498, 3.562, 5.654], [2.8, 2.696, 7.591], [2.079, 1.612, 9.802], [0.256, 2.976, 11.408], [7.802, 9.258, 14.982], [9.347, 2.106, 7.63], [7.524, 4.675, 6.382], [10.364, 3.865, 12.71], [7.769, 8.031, 7.711], [7.553, 3.919, 10.528], [6.704, 9.218, 7.741], [0.046, 6.742, 8.915], [7.027, 5.268, 18.547], [3.265, 4.152, 5.507], [8.193, 6.123, 5.998], [9.105, 8.671, 5.471], [1.857, 2.729, 11.011], [6.667, 5.087, 12.83], [9.453, 0.264, 9.692], [6.7, 0.938, 12.462], [9.963, 10.041, 5.784], [0.976, 9.902, 5.264], [5.645, 8.907, 6.556], [2.952, 1.328, 8.456], [8.179, 0.445, 12.67], [2.446, 4.173, 10.534], [6.786, 0.014, 15.147], [3.584, 5.214, 11.013], [8.048, 5.67, 13.487], [6.406, 3.95, 11.69], [9.482, 5.608, 9.43], [2.338, 2.895, 6.035], [5.877, 0.297, 13.8], [3.715, 6.463, 9.964], [0.46, 9.817, 11.679], [3.351, 7.867, 7.63], [0.69, 3.065, 5.902], [9.98, 10.101, 7.406], [4.397, 5.188, 6.145], [4.996, 10.311, 9.959], [5.908, 9.148, 9.188], [4.96, 4.37, 11.093], [5.934, 4.643, 5.942], [2.359, 10.478, 5.879], [3.961, 5.355, 7.714], [3.424, 9.337, 5.457], [2.252, 0.192, 7.511], [2.692, 1.472, 5.285], [4.458, 0.77, 8.72], [8.807, 7.499, 6.604], [10.143, 7.243, 7.467], [4.354, 6.725, 5.53], [0.21, 8.117, 9.757], [6.966, 6.304, 9.797], [9.218, 4.978, 12.565], [9.003, 0.622, 8.187], [7.481, 0.161, 7.758], [3.219, 6.01, 12.382], [4.094, 4.897, 24.09], [5.244, 3.146, 24.515], [8.078, 8.429, 20.47], [8.722, 5.127, 16.975], [2.397, 5.026, 16.659], [2.944, 1.472, 20.403], [10.494, 3.155, 24.519], [9.369, 9.981, 20.374], [1.706, 9.926, 16.78], [1.614, 3.143, 20.856], [2.802, 3.153, 24.466], [1.743, 1.387, 18.679], [5.564, 4.897, 22.701], [9.023, 3.092, 16.902], [9.381, 6.787, 20.432], [5.563, 8.398, 22.699], [10.49, 10.154, 24.514], [8.316, 8.577, 16.889], [8.048, 10.153, 24.464], [8.09, 8.402, 22.507], [5.565, 1.4, 22.696], [7.283, 8.765, 18.666], [2.799, 10.15, 24.462], [1.639, 10.276, 20.803], [6.893, 1.253, 18.78], [2.843, 1.405, 22.506], [9.596, 4.616, 19.072], [2.841, 8.404, 22.502], [3.047, 5.132, 14.838], [5.241, 10.149, 24.511], [5.238, 6.647, 24.514], [8.271, 5.366, 15.058], [8.005, 5.062, 20.36], [1.429, 10.155, 22.988], [5.715, 10.251, 18.548], [8.092, 4.901, 22.509], [10.49, 6.651, 24.515], [4.204, -0.051, 19.918], [8.047, 6.656, 24.465], [4.764, 8.171, 18.368], [6.682, 3.149, 22.989], [8.066, 1.311, 20.315], [1.432, 3.156, 22.991], [6.842, 10.105, 20.878], [6.878, 6.7, 20.869], [8.094, 1.404, 22.508], [1.814, 4.856, 18.775], [8.051, 3.153, 24.466], [3.052, 4.675, 20.428], [4.091, 8.398, 24.087], [9.342, 8.402, 24.092], [0.375, 6.473, 19.178], [6.678, 6.649, 22.99], [9.345, 4.901, 24.093], [2.797, 6.654, 24.458], [4.097, 1.399, 24.09], [1.018, 8.362, 18.98], [0.368, 3.117, 18.278], [6.68, 10.15, 22.989], [0.313, 8.404, 22.702], [4.118, 3.057, 20.154], [9.79, 1.795, 19.339], [4.116, 0.753, 17.411], [9.355, 6.947, 17.634], [9.345, 1.404, 24.094], [0.303, 10.316, 19.032], [0.315, 1.408, 22.703], [2.842, 4.899, 22.504], [1.427, 6.653, 22.986], [2.155, 7.131, 16.784], [7.369, 3.196, 20.819], [0.313, 4.903, 22.7], [1.692, 6.472, 20.799], [6.185, 10.068, 16.556], [1.321, 6.99, 14.151], [9.45, 10.007, 17.57], [1.503, 8.377, 15.66], [0.349, 4.833, 16.758], [5.497, 6.488, 18.124], [2.556, 10.434, 12.532], [4.43, 6.053, 19.748], [6.074, 0.404, 11.034], [2.881, 1.093, 14.933], [4.41, 5.505, 17.161], [10.234, 0.43, 14.665], [9.371, 9.088, 13.324], [9.534, 1.854, 15.407], [7.75, 1.357, 15.371], [6.413, 2.529, 12.441], [6.68, 7.032, 16.831], [2.566, 9.11, 14.443], [6.592, 7.792, 11.257], [2.602, 1.204, 16.637], [3.093, 8.376, 20.161], [9.822, 2.981, 14.016], [10.214, 8.383, 15.537], [2.638, 3.057, 16.919], [0.536, 1.851, 16.558]]}, "notes_on_the_results": {"known_limit": "Where our DFT code holds a lanthanide's 4f shell in the core, it uses pslibrary's PAW files with an added f projector. That projector was set by agreement with VASP, so a repeat in VASP isn't wholly independent. "}, "run_times": ["melt and quench of 2 cells with the learned potential PET-MAD, 64 runs (170 atoms): 2,180 to 5,684 s each on 4 vCPUs (AMD EPYC, Intel Xeon).", "r²SCAN relaxation in our DFT code, 128 runs (170 atoms): 143 to 1,262 s each on 16 vCPUs (AMD EPYC, Intel Xeon).", "HSE06 single point in our DFT code, 4 runs (170 atoms): 430 to 771 s each on 16 vCPUs (AMD EPYC, Intel Xeon)."]}